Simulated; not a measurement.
{"material": "Pbcn W₂C(101) on P-6m2 MoP(10-11)", "family": "joints between two conductors", "design": {"substrate": "MoP", "film": "W2C", "fit": 1}, "method": "One abrupt interface between two stoichiometric slabs in vacuum, at 0 K, with the film strained to the substrate. Indices are on the axes of each space group's standard setting. Each crystal was relaxed beforehand in r²SCAN+rVV10 in VASP. The learned potential PET-MAD ranked its faces and endings, and with D3 chose the arrangement, and but for magnetic metals and some other magnets set the film's thinning and inner displacements and each slab's far face, which DFT holds as they are. r²SCAN+rVV10 in our DFT code (PAW, 480 eV, dipole correction) relaxed up to 6 Å on each side of the interface, and the same atoms of each slab alone, for up to three pairs of endings. The values are those of the pair with the highest work of separation less the cost of its two cuts, which is the potential's less what the bare slabs gain in DFT.", "check_against_measurements": {"summary": "The works were compared with published values for 30 pairs. The 6 pairs of solid elements, whose values rest on estimated surface energies, were 0.27 J/m² off (root mean square), but the 24 of a metal on a carbide, nitride or boride, mostly measured as liquid drops and then raised by 28% (the median by which the solid metals' calculated surface energies exceed their liquids' measured surface tensions), were 1.3 J/m² too high on average, and their differences hardly beat predicting none (1.15 against 1.26 J/m²). The work functions of 41 faces, nearly all of elements, were 0.31 eV off, and 0.11 eV too low on average. Works between other compounds, and the distance, are unchecked. About a fifth of the library was added after this comparison: most of its magnets, ordered alloys and semimetals, every crystal of over 24 atoms, and those with Pr, Nd or a noble gas.", "properties": {"work of separation": {"bar": "missed, with an error in a change of 1.18 J/m², against a bar of 0.45 and 1.44 for predicting no change", "least_change_taken_as_resolved": "1.45 J/m²"}, "contact potential": {"bar": "missed, with an error in a change of 0.41 eV, against a bar of 0.30 and 0.82 for predicting no change", "least_change_taken_as_resolved": "0.45 eV"}}}, "warnings": ["Nothing tests how far the two crystals would react in time, or whether this interface could be grown. Other faces, endings or oxygen contents can give very different values."], "substrate": {"formula": "MoP", "space_group": "P-6m2", "lattice_lengths_A": [3.229, 3.229, 3.18], "face": "(10-11)", "cells_in_the_ending": 1, "outer_planes_before_relaxing": "Mo, P at 0.4 Å, Mo at 2.1 Å, P at 2.5 Å", "on_the_relaxed_bare_face": "each element's outermost atom lies at a depth of 0.0 Å for P and 0.0 Å for Mo", "bare_work_function_eV": 4.43}, "film": {"formula": "W2C", "space_group": "Pbcn", "lattice_lengths_A": [4.705, 6.063, 5.194], "face": "(101)", "cells_in_the_ending": 1, "outer_planes_before_relaxing": "W₂, WC₂ at 0.4 Å, W at 0.6 Å, W₂ at 1.8 Å", "on_the_relaxed_bare_face": "each element's outermost atom lies at a depth of 0.0 Å for C and 0.3 Å for W", "note": "The lattice lengths are the unstrained crystal's, and the bare levels the strained film's.", "bare_work_function_eV": 4.55}, "fit": "2 cells of W₂C(101) on 6 of MoP(10-11), with [11-1] along [11-2-3], in 82.0 Å² and 156 atoms; the film is strained by −0.4% and −3.0% in the plane and +1.6% along its normal", "values": {"work_of_separation_J_per_m2": 4.16, "shortest_distance_across_A": 2.18, "contact_potential_eV": 0.12}, "standard_errors": {}, "definitions": {"work_of_separation_J_per_m2": "The energy to part the interface into two relaxed slabs, with the film still strained.", "shortest_distance_across_A": "The shortest distance between an atom of the substrate and one of the film.", "contact_potential_eV": "The film's work function less the substrate's, on the bare faces that join."}, "search": ["the learned potential PET-MAD, with D3's dispersion, relaxed 48 placings of 3 pairs of endings, and has a work of separation of 4.35 J/m² for this one", "MoP ends, before relaxing and in one cell of its face, in Mo, P at 0.4 Å, Mo at 2.1 Å, P at 2.5 Å", "W₂C ends, before relaxing and in one cell of its face, in W₂, WC₂ at 0.4 Å, W at 0.6 Å, W₂ at 1.8 Å"], "other_endings": ["in the same DFT with W₂C ending in W, W₂ at 1.2 Å, WC₂ at 1.5 Å, W at 1.7 Å (the cut goes through a plane of W₂, and leaves it partly filled, with W), which ranks 0.13 J/m² behind: contact potential −0.15 eV and work of separation 4.13 J/m², with a bare work function of 4.29 eV for W₂C and C–Mo nearest across (its joined cell's furthest atom, of W, moved 0.93 Å)", "in the same DFT with W₂C ending in WC₂, W₂ at 0.5 Å, W₂ at 1.7 Å, WC₂ at 2.1 Å (the cut goes through a plane of W₂C₂, and leaves it partly filled, with WC₂), which ranks 0.43 J/m² behind: contact potential +0.14 eV and work of separation 3.84 J/m², with a bare work function of 4.58 eV for W₂C and C–Mo nearest across (its joined cell's furthest atom, of W, moved 0.37 Å)"], "bonding": "shortest distance across 2.18 Å (C–Mo, the film's atom first); contacts within 1.17 times their covalent radii and 0.7 Å of both atoms' shortest: C–Mo 6.1 per nm² at 2.18–2.62 Å, W–P 7.3 per nm² at 2.39–3.02 Å, W–Mo 14.6 per nm² at 2.65–3.19 Å", "structure": {"cell_A": [[-3.229, 8.469, 0.0], [-8.073, -4.235, 0.0], [0.0, 0.0, 38.4]], "symbols": "P Mo P Mo P Mo P Mo P Mo P Mo P Mo P Mo P Mo P Mo P Mo P Mo P Mo P Mo P Mo P Mo P Mo P Mo P Mo P Mo P Mo P Mo P Mo P Mo P Mo P Mo P Mo P Mo P Mo P Mo P Mo P Mo P Mo P Mo P Mo P Mo W W C C W W W W C C W W W W C C W W W W C C W W W W C C W W W W C C W W W W C C W W W W C C W W W W C C W W W W C C W W W W C C W W W W C C W W W W C C W W W W C C W W", "substrate_atoms": 72, "positions_from_the_learned_potential_A": [[-4.85, 5.41, 7.3], [-1.62, -0.62, 7.81], [-3.23, -1.26, 9.44], [-4.85, 5.37, 9.8], [-6.46, 4.77, 11.53], [-3.23, -1.28, 11.89], [-4.85, 6.61, 13.62], [-6.45, 4.79, 13.97], [-3.25, -0.06, 15.8], [-4.82, 6.6, 16.03], [-6.42, 6.0, 17.72], [-8.06, 4.23, 18.09], [-3.23, 1.17, 7.3], [-3.23, 3.62, 7.81], [-4.85, 2.97, 9.44], [-3.23, 1.14, 9.8], [-4.85, 0.54, 11.53], [-4.84, 2.96, 11.89], [-3.23, 2.34, 13.65], [-4.84, 0.55, 13.99], [-4.84, 4.15, 15.71], [-3.23, 2.34, 16.11], [-4.83, 1.76, 18.08], [-6.56, 0.0, 18.1], [-9.69, 1.17, 7.3], [-9.69, 3.62, 7.81], [-3.23, 7.21, 9.44], [-9.69, 1.14, 9.8], [-3.23, 4.77, 11.53], [-3.23, 7.19, 11.89], [-9.69, 2.36, 13.61], [-3.24, 4.78, 13.96], [-3.21, 8.42, 15.75], [-9.69, 2.36, 16.02], [-3.22, 5.93, 17.78], [-4.9, 4.16, 18.1], [-8.08, -3.06, 7.3], [-8.08, -0.62, 7.81], [-1.62, 2.97, 9.44], [-8.07, -3.1, 9.8], [-1.62, 0.54, 11.53], [-1.62, 2.96, 11.89], [-8.07, -1.89, 13.63], [-1.62, 0.55, 14.0], [-1.6, 4.15, 15.61], [-8.03, -1.88, 16.07], [-1.56, 1.7, 17.84], [-3.19, -0.07, 18.33], [-6.46, 1.17, 7.3], [-6.46, 3.62, 7.81], [-8.08, 2.97, 9.44], [-6.46, 1.14, 9.8], [-8.08, 0.54, 11.53], [-8.07, 2.96, 11.89], [-6.45, 2.36, 13.64], [-8.06, 0.54, 13.95], [-8.07, 4.17, 15.68], [-6.46, 2.38, 16.08], [-8.12, 1.86, 17.83], [-9.64, -0.09, 17.95], [-8.08, 5.41, 7.3], [-4.85, -0.62, 7.81], [-6.46, -1.26, 9.44], [-8.07, 5.37, 9.8], [-9.69, 4.77, 11.53], [-6.46, -1.28, 11.89], [-4.84, -1.87, 13.65], [-9.69, 4.79, 13.98], [-6.46, -0.03, 15.71], [-4.88, -1.86, 16.08], [-6.55, -2.5, 17.98], [-3.26, 8.34, 18.23], [-10.47, 2.26, 30.92], [-7.55, 1.02, 30.89], [-8.51, 2.89, 31.1], [-8.35, -0.79, 30.88], [-6.76, 3.78, 30.4], [-9.41, 4.63, 30.3], [-1.72, 4.07, 29.4], [-4.51, 5.19, 29.27], [-2.57, 5.94, 29.0], [-5.24, 3.31, 29.02], [-3.58, 7.77, 28.75], [-8.73, 2.53, 28.73], [-3.76, 2.9, 27.55], [-0.92, 1.88, 27.51], [-1.87, 3.71, 27.28], [-7.29, 2.1, 27.22], [-8.01, 0.19, 26.98], [-2.75, 5.56, 26.94], [-8.68, 2.74, 25.78], [-3.41, 8.1, 25.75], [-9.54, 4.6, 25.48], [-4.14, 6.19, 25.48], [-4.87, 4.29, 25.2], [-2.01, 3.29, 25.17], [-2.67, 5.79, 24.04], [-7.88, 0.53, 23.98], [-8.85, 2.35, 23.67], [-8.62, -1.38, 23.7], [-6.91, 3.07, 23.43], [-9.76, 4.2, 23.39], [-1.96, 3.51, 22.26], [-4.75, 4.63, 22.26], [-2.81, 5.42, 22.02], [-7.94, -3.61, 21.85], [-3.86, 7.21, 21.63], [-8.96, 1.97, 21.59], [-9.67, 4.36, 20.45], [-6.79, 3.36, 20.5], [-2.13, 3.25, 20.05], [-7.33, 1.48, 20.11], [-8.22, -0.3, 20.2], [-3.06, 5.05, 20.0], [-4.82, 0.15, 30.92], [-5.13, 7.37, 30.89], [-2.86, 0.77, 31.1], [-5.92, 5.56, 30.88], [-1.11, 1.67, 30.4], [-3.76, 2.51, 30.3], [-7.37, 6.19, 29.4], [-6.94, -1.16, 29.27], [-4.99, -0.41, 29.0], [-7.67, -3.04, 29.02], [-6.0, 1.42, 28.75], [-3.08, 0.42, 28.73], [-9.41, 5.01, 27.55], [-6.57, 4.0, 27.51], [-7.52, 5.83, 27.28], [-1.64, -0.02, 27.22], [-5.59, 6.54, 26.98], [-5.17, -0.79, 26.94], [-3.03, 0.62, 25.78], [-5.83, 1.74, 25.75], [-3.89, 2.48, 25.48], [-6.57, -0.16, 25.48], [-7.29, -2.06, 25.2], [-7.66, 5.41, 25.17], [-5.08, -0.59, 24.03], [-5.47, 6.9, 23.97], [-3.21, 0.22, 23.64], [-6.21, 4.98, 23.73], [-1.28, 0.96, 23.39], [-4.05, 2.08, 23.39], [-7.59, 5.58, 22.26], [-7.18, -1.76, 22.19], [-5.21, -1.01, 21.98], [-5.41, 2.72, 21.92], [-6.16, 0.83, 21.75], [-3.33, -0.14, 21.48], [-3.97, 2.36, 20.43], [-1.31, 1.34, 20.38], [-7.8, 5.12, 20.15], [-1.74, -0.62, 19.86], [-5.87, 6.01, 20.08], [-5.37, -1.46, 19.96]], "relaxed_positions_A": [[-4.85, 5.41, 7.3], [-1.62, -0.62, 7.81], [-3.23, -1.26, 9.44], [-4.85, 5.37, 9.8], [-6.46, 4.77, 11.53], [-3.23, -1.28, 11.89], [-4.84, 6.62, 13.62], [-6.44, 4.81, 13.97], [-3.23, -0.03, 15.8], [-4.81, 6.62, 16.05], [-6.41, 6.03, 17.74], [-8.07, 4.28, 18.12], [-3.23, 1.17, 7.3], [-3.23, 3.62, 7.81], [-4.85, 2.97, 9.44], [-3.23, 1.14, 9.8], [-4.85, 0.54, 11.53], [-4.84, 2.96, 11.89], [-3.23, 2.36, 13.65], [-4.84, 0.57, 13.99], [-4.84, 4.19, 15.72], [-3.22, 2.36, 16.11], [-4.81, 1.81, 18.04], [-6.54, 0.05, 18.1], [-9.69, 1.17, 7.3], [-9.69, 3.62, 7.81], [-3.23, 7.21, 9.44], [-9.69, 1.14, 9.8], [-3.23, 4.77, 11.53], [-3.23, 7.19, 11.89], [-9.69, 2.38, 13.62], [-3.24, 4.79, 13.97], [-3.2, 8.44, 15.75], [-9.67, 2.39, 16.04], [-3.19, 5.96, 17.79], [-4.88, 4.2, 18.14], [-8.08, -3.06, 7.3], [-8.08, -0.62, 7.81], [-1.62, 2.97, 9.44], [-8.07, -3.1, 9.8], [-1.62, 0.54, 11.53], [-1.62, 2.96, 11.89], [-8.07, -1.87, 13.63], [-1.61, 0.57, 14.01], [-1.6, 4.19, 15.63], [-8.03, -1.85, 16.09], [-1.55, 1.71, 17.83], [-3.2, -0.01, 18.33], [-6.46, 1.17, 7.3], [-6.46, 3.62, 7.81], [-8.08, 2.97, 9.44], [-6.46, 1.14, 9.8], [-8.08, 0.54, 11.53], [-8.07, 2.96, 11.89], [-6.45, 2.38, 13.65], [-8.06, 0.56, 13.96], [-8.07, 4.22, 15.69], [-6.46, 2.43, 16.09], [-8.11, 1.9, 17.86], [-9.63, -0.09, 18.01], [-8.08, 5.41, 7.3], [-4.85, -0.62, 7.81], [-6.46, -1.26, 9.44], [-8.07, 5.37, 9.8], [-9.69, 4.77, 11.53], [-6.46, -1.28, 11.89], [-4.83, -1.85, 13.65], [-9.68, 4.8, 13.98], [-6.45, 0.02, 15.72], [-4.88, -1.81, 16.09], [-6.53, -2.45, 17.96], [-3.25, 8.36, 18.25], [-10.49, 2.31, 30.96], [-7.58, 1.07, 30.92], [-8.53, 2.94, 31.13], [-8.37, -0.74, 30.91], [-6.78, 3.83, 30.43], [-9.44, 4.68, 30.33], [-1.75, 4.12, 29.43], [-4.54, 5.24, 29.3], [-2.6, 5.99, 29.03], [-5.27, 3.36, 29.05], [-3.6, 7.82, 28.78], [-8.75, 2.58, 28.76], [-3.79, 2.94, 27.58], [-0.94, 1.93, 27.54], [-1.9, 3.76, 27.31], [-7.32, 2.14, 27.25], [-8.04, 0.23, 27.01], [-2.78, 5.61, 26.97], [-8.7, 2.79, 25.81], [-3.44, 8.14, 25.78], [-9.57, 4.64, 25.51], [-4.17, 6.24, 25.51], [-4.9, 4.34, 25.23], [-2.04, 3.34, 25.2], [-2.69, 5.83, 24.06], [-7.9, 0.57, 24.03], [-8.86, 2.4, 23.72], [-8.65, -1.33, 23.73], [-6.92, 3.1, 23.46], [-9.78, 4.25, 23.43], [-2.0, 3.55, 22.28], [-4.79, 4.68, 22.27], [-2.84, 5.45, 22.05], [-7.98, -3.58, 21.88], [-3.91, 7.25, 21.69], [-8.96, 2.01, 21.64], [-9.7, 4.39, 20.5], [-6.81, 3.39, 20.53], [-2.15, 3.28, 20.1], [-7.31, 1.49, 20.14], [-8.23, -0.26, 20.27], [-3.03, 5.12, 20.02], [-4.84, 0.19, 30.96], [-5.15, 7.42, 30.92], [-2.88, 0.82, 31.13], [-5.95, 5.61, 30.91], [-1.13, 1.71, 30.43], [-3.79, 2.56, 30.33], [-7.4, 6.23, 29.43], [-6.96, -1.11, 29.3], [-5.02, -0.36, 29.03], [-7.69, -3.0, 29.05], [-6.02, 1.47, 28.78], [-3.1, 0.46, 28.76], [-9.44, 5.06, 27.58], [-6.59, 4.05, 27.54], [-7.55, 5.88, 27.31], [-1.67, 0.03, 27.25], [-5.61, 6.58, 27.01], [-5.2, -0.75, 26.97], [-3.05, 0.67, 25.81], [-5.86, 1.79, 25.78], [-3.92, 2.53, 25.51], [-6.59, -0.11, 25.51], [-7.32, -2.01, 25.23], [-7.69, 5.45, 25.2], [-5.1, -0.55, 24.06], [-5.48, 6.93, 24.02], [-3.22, 0.26, 23.69], [-6.22, 5.02, 23.75], [-1.29, 0.99, 23.43], [-4.07, 2.13, 23.43], [-7.63, 5.61, 22.3], [-7.2, -1.73, 22.25], [-5.24, -0.99, 22.02], [-5.42, 2.77, 21.96], [-6.19, 0.87, 21.82], [-3.38, -0.08, 21.53], [-4.01, 2.41, 20.47], [-1.27, 1.37, 20.39], [-7.82, 5.16, 20.19], [-1.78, -0.56, 19.89], [-5.9, 6.05, 20.12], [-5.42, -1.43, 20.01]], "largest_force_eV_per_A": 0.065}, "run_times": ["structure search with the learned potential PET-MAD and D3 (156 atoms): 280 s on 16 vCPUs (AMD EPYC).", "r²SCAN+rVV10 relaxation of a slab in our DFT code, 7 runs (72 to 156 atoms): 78 to 1,257 s each on 16 vCPUs (Intel Xeon).", "r²SCAN+rVV10 single point of a slab in our DFT code, 7 runs (72 to 156 atoms): 86 to 547 s each on 16 vCPUs (Intel Xeon)."]}